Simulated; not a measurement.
{"formula": "AgCd2GaSe4", "space_group": "Pmn2_1", "property": "infrared spectrum", "method": {"name": "r²SCAN+rVV10, from the harmonic vibrations at Γ and the Born charges, with the response to a field in r²SCAN", "program": "dft", "known_error": "In our tests of r²SCAN on 200 measured infrared and Raman lines of 41 crystals, half of the frequencies were within 1.6% and nine in ten within 7%, soft ones worst, but no intensity was compared with a measurement."}, "notes": ["By symmetry, the optical modes are 10A2, seen in Raman spectra alone; and 13A1 + 9B1 + 13B2, seen in both Raman and infrared spectra.", "Only a few kinds of bond are examined in naming a mode's motion, so it may also stretch others.", "The lines are at their harmonic, transverse frequencies. Stability away from Γ wasn't calculated. Intensities are areas, averaged over directions and for a mole of the formula as it's written. A relative one has the largest as 100, and is null where symmetry forbids the line. Brackets give the direction of the field that is absorbed. Only the main shares of the kinetic energy are given.", "The remaining notes are on the crystal's structure and ground state.", "r²SCAN+rVV10 puts Cu's and Ag's filled d levels too high, so such a compound's gap is typically 0.6 to 1.1 eV too narrow, and can close."], "caution": "Some of these results are doubtful; see the notes after them.", "values": {"infrared_active_lines": 35, "strongest_line_cm-1": 244, "its_intensity_km_per_mol": 178, "total_intensity_km_per_mol": 1250, "highest_polar_longitudinal_frequency_cm-1": 260, "lines": [{"frequency_cm-1": 27, "symmetry": "A2", "relative_intensity": null, "raman_active": true, "kinetic_energy": "Ag 54%, Se 33%"}, {"frequency_cm-1": 30, "symmetry": "B1 (∥ a)", "relative_intensity": 0, "raman_active": true, "kinetic_energy": "Ag 41%, Cd 31%, Se 28%"}, {"frequency_cm-1": 31, "symmetry": "A1 (∥ c)", "relative_intensity": 0, "raman_active": true, "kinetic_energy": "Ag 38%, Se 33%, Cd 27%"}, {"frequency_cm-1": 31, "symmetry": "A2", "relative_intensity": null, "raman_active": true, "kinetic_energy": "Cd 66%, Se 34%"}, {"frequency_cm-1": 42, "symmetry": "B2 (∥ b)", "relative_intensity": 0, "raman_active": true, "kinetic_energy": "Ag 51%, Se 25%, Cd 23%"}, {"frequency_cm-1": 43, "symmetry": "A1 (∥ c)", "relative_intensity": 0, "raman_active": true, "kinetic_energy": "Ag 40%, Cd 32%, Se 28%"}, {"frequency_cm-1": 50, "symmetry": "A2", "relative_intensity": null, "raman_active": true, "kinetic_energy": "Cd 72%, Se 27%"}, {"frequency_cm-1": 51, "symmetry": "B1 (∥ a)", "relative_intensity": 0, "raman_active": true, "kinetic_energy": "Cd 73%, Se 26%"}, {"frequency_cm-1": 51, "symmetry": "B2 (∥ b)", "relative_intensity": 0, "raman_active": true, "kinetic_energy": "Ag 57%, Se 28%"}, {"frequency_cm-1": 59, "symmetry": "A1 (∥ c)", "relative_intensity": 0, "raman_active": true, "kinetic_energy": "Ag 41%, Se 25%, Ga 21%"}, {"frequency_cm-1": 61, "symmetry": "A2", "relative_intensity": null, "raman_active": true, "kinetic_energy": "Cd 58%, Se 27%"}, {"frequency_cm-1": 62, "symmetry": "B2 (∥ b)", "relative_intensity": 0, "raman_active": true, "kinetic_energy": "Cd 45%, Se 33%, Ga 17%"}, {"frequency_cm-1": 68, "symmetry": "B1 (∥ a)", "relative_intensity": 2, "raman_active": true, "kinetic_energy": "Cd 56%, Se 28%, Ga 17%"}, {"frequency_cm-1": 72, "symmetry": "A1 (∥ c)", "relative_intensity": 1, "raman_active": true, "kinetic_energy": "Cd 53%, Se 26%, Ga 19%"}, {"frequency_cm-1": 103, "symmetry": "B2 (∥ b)", "relative_intensity": 0, "raman_active": true, "kinetic_energy": "Cd 53%, Ag 30%, Se 17%"}, {"frequency_cm-1": 107, "symmetry": "A2", "relative_intensity": null, "raman_active": true, "kinetic_energy": "Se 37%, Ag 30%, Ga 21%"}, {"frequency_cm-1": 118, "symmetry": "B1 (∥ a)", "relative_intensity": 24, "raman_active": true, "kinetic_energy": "Ag 39%, Cd 27%, Se 23%"}, {"frequency_cm-1": 122, "symmetry": "B2 (∥ b)", "relative_intensity": 13, "raman_active": true, "kinetic_energy": "Se 47%, Cd 32%, Ga 21%"}, {"frequency_cm-1": 129, "symmetry": "A1 (∥ c)", "relative_intensity": 21, "raman_active": true, "kinetic_energy": "Cd 34%, Ag 28%, Se 24%"}, {"frequency_cm-1": 133, "symmetry": "B2 (∥ b)", "relative_intensity": 0, "raman_active": true, "kinetic_energy": "Se 38%, Cd 21%, Ga 21%"}, {"frequency_cm-1": 135, "symmetry": "A1 (∥ c)", "relative_intensity": 3, "raman_active": true, "kinetic_energy": "Se 39%, Ag 23%, Cd 21%"}, {"frequency_cm-1": 150, "symmetry": "A2", "relative_intensity": null, "raman_active": true, "kinetic_energy": "Se 83%"}, {"frequency_cm-1": 152, "symmetry": "A1 (∥ c)", "relative_intensity": 1, "raman_active": true, "kinetic_energy": "Se 91%"}, {"frequency_cm-1": 157, "symmetry": "B2 (∥ b)", "relative_intensity": 59, "raman_active": true, "kinetic_energy": "Se 74%"}, {"frequency_cm-1": 160, "symmetry": "A1 (∥ c)", "relative_intensity": 27, "raman_active": true, "kinetic_energy": "Se 57%, Cd 37%"}, {"frequency_cm-1": 165, "symmetry": "B1 (∥ a)", "relative_intensity": 0, "raman_active": true, "kinetic_energy": "Se 98%"}, {"frequency_cm-1": 171, "symmetry": "B2 (∥ b)", "relative_intensity": 19, "raman_active": true, "kinetic_energy": "Se 65%, Cd 31%"}, {"frequency_cm-1": 172, "symmetry": "B1 (∥ a)", "relative_intensity": 0, "raman_active": true, "kinetic_energy": "Se 67%, Cd 25%"}, {"frequency_cm-1": 172, "symmetry": "B2 (∥ b)", "relative_intensity": 3, "raman_active": true, "kinetic_energy": "Se 69%, Cd 22%"}, {"frequency_cm-1": 173, "symmetry": "A2", "relative_intensity": null, "raman_active": true, "kinetic_energy": "Se 68%, Cd 32%"}, {"frequency_cm-1": 176, "symmetry": "A1 (∥ c)", "relative_intensity": 33, "raman_active": true, "kinetic_energy": "Se 63%, Cd 24%"}, {"frequency_cm-1": 180, "symmetry": "B2 (∥ b)", "relative_intensity": 34, "raman_active": true, "kinetic_energy": "Se 78%, Cd 20%"}, {"frequency_cm-1": 185, "symmetry": "B1 (∥ a)", "relative_intensity": 90, "raman_active": true, "kinetic_energy": "Se 67%, Cd 30%"}, {"frequency_cm-1": 187, "symmetry": "A1 (∥ c)", "relative_intensity": 62, "raman_active": true, "kinetic_energy": "Se 72%, Cd 23%"}, {"frequency_cm-1": 188, "symmetry": "A2", "relative_intensity": null, "raman_active": true, "kinetic_energy": "Se 72%, Cd 28%"}, {"frequency_cm-1": 199, "symmetry": "B1 (∥ a)", "relative_intensity": 7, "raman_active": true, "kinetic_energy": "Se 74%, Cd 25%"}, {"frequency_cm-1": 200, "symmetry": "A1 (∥ c)", "relative_intensity": 2, "raman_active": true, "kinetic_energy": "Se 99%"}, {"frequency_cm-1": 202, "symmetry": "A2", "relative_intensity": null, "raman_active": true, "kinetic_energy": "Se 77%, Cd 22%"}, {"frequency_cm-1": 207, "symmetry": "B2 (∥ b)", "relative_intensity": 1, "raman_active": true, "kinetic_energy": "Se 90%"}, {"frequency_cm-1": 238, "symmetry": "A1 (∥ c)", "relative_intensity": 15, "raman_active": true, "kinetic_energy": "Ga 52%, Se 48%", "motion": "stretches Ga–Se"}, {"frequency_cm-1": 244, "symmetry": "B1 (∥ a)", "relative_intensity": 100, "raman_active": true, "kinetic_energy": "Ga 55%, Se 45%", "motion": "stretches Ga–Se"}, {"frequency_cm-1": 244, "symmetry": "A1 (∥ c)", "relative_intensity": 87, "raman_active": true, "kinetic_energy": "Se 50%, Ga 49%", "motion": "stretches Ga–Se"}, {"frequency_cm-1": 244, "symmetry": "B2 (∥ b)", "relative_intensity": 87, "raman_active": true, "kinetic_energy": "Ga 52%, Se 48%", "motion": "stretches Ga–Se"}, {"frequency_cm-1": 249, "symmetry": "B2 (∥ b)", "relative_intensity": 9, "raman_active": true, "kinetic_energy": "Ga 55%, Se 45%", "motion": "stretches Ga–Se"}, {"frequency_cm-1": 249, "symmetry": "A2", "relative_intensity": null, "raman_active": true, "kinetic_energy": "Ga 57%, Se 42%", "motion": "stretches Ga–Se"}]}, "structure": {"cell": {"a": 8.481, "b": 7.217, "c": 6.912}, "sites": [["Ag", "2a", 0, 0.1579, 0], ["Cd", "4b", 0.2466, 0.3252, 0.495], ["Ga", "2a", 0, 0.8228, 0.4997], ["Se", "2a", 0, 0.1367, 0.6183], ["Se", "2a", 0, 0.822, 0.1513], ["Se", "4b", 0.2369, 0.6744, 0.6128]], "relaxed_in": "r²SCAN+rVV10", "starting_structure": "a calculated one from the Open Quantum Materials Database"}, "ground_state": {"method": "r²SCAN+rVV10", "program": "dft", "energy_above_hull_meV_per_atom": 2, "magnetic_order": "none"}, "notes_on_the_results": {"notes": ["The second strongest line, at 185 cm⁻¹, is 90% as strong as the strongest, so a small error could make them change places.", "The Born charges, as means over directions and each element's atoms, are 1.14 for Ag, 2.25 for Cd, 2.60 for Ga and −2.06 for Se. A line's dipole needn't follow from the mean Born charges, since their principal values run from −2.75 to −1.41 for Se."]}, "run_times": {"this_property": ["r²SCAN+rVV10 finite-difference Γ-point phonons with their ground state (16 atoms, 72 k-points): 8.9 min on 16 vCPUs (Intel Xeon).", "r²SCAN DFPT permittivity and Born charges with their ground state (16 atoms, 72 k-points, further k-points of its own for the field's response): 3.8 min on 16 vCPUs (Intel Xeon).", "Together these used 3.4 vCPU-hours."]}}